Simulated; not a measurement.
{"material": "amorphous SiO₂/largely crystalline HfO₂ with an oxide layer of 75% Na and 25% Tb", "family": "dipole layers between amorphous silica and largely crystalline hafnia", "design": {"dopant": "Na", "codopant": "Tb", "share": 25}, "added_cations_1e14_per_cm2": {"Na": 5.44, "Tb": 1.81}, "method": "Learned potentials made this structure. NEP89 quenched the two films, and PET-MAD relaxed them, and then, with every mass set to 25 u, melted the middle of the stack at 5000 K, held it at 3200 K for 4.5 ps, cooled it to 1400 K in 9 ps and then to 100 K, and relaxed it. r²SCAN in our DFT code at 500 eV (PAW, Γ point, dipole correction) then relaxed it for up to 12 steps, towards 0.12 eV/Å. Atoms tagged 0 stayed where the potentials put them, and those tagged 2 moved as one body. The undoped stacks' and crystalline oxides' values were calculated beforehand in our DFT code, with the same PAW files. A threshold shift is the vacuum step of a blank, which is the same stack with a layer of HfO₂, less this stack's. The learned potential is poor for open 4f shells, so it melted Y in place of Tb, and only the DFT relaxation tells the two apart. There Tb is trivalent, with its 4f electrons held in the core, so their levels are left out of the gap.", "check_against_measurements": "This method missed its check: for six elements, differences between mean shifts were 0.32 V off, where 0.25 was allowed and predicting no change gives 0.44. That supports a large change's direction, and not its size. The other quantities are unchecked. No measured shift was compared for Na. No measured shift was compared for Tb.", "limits": "There is no silicon channel, gate metal or fixed charge, and the layer was put at the interface by hand. The potentials have no explicit long-range electrostatics. PET-MAD's energies favour large dipoles more than r²SCAN's do, so it probably exaggerates differences between layers. The slab's free faces can set its gap. The melt's height is fixed by an assumed volume for each oxide, which the added thickness mostly repeats.", "note": "This is one small glass. Its step scatters from glass to glass by 0.6 to 1.2 V, depending on the layer, so only the mean of many is a prediction. A state's shares are as our DFT code divides it among the atoms, and another division would give other shares.", "caution": "Some of these results are doubtful; see the notes after them.", "zero_of_the_shifts": "The blank only adds HfO₂ to HfO₂, which should shift nothing, yet its vacuum step lies 0.26 ± 0.05 V from that of the stack with no layer, for an unknown cause. So the zero of these shifts is unsure by about that much, and those from the blank were mostly more negative than the measured ones.", "threshold_shift_of_all_cells_V": {"mean": -1.317, "standard_error": 0.083, "cells": 126, "mean_from_the_stack_with_no_layer": -1.059}, "r2SCAN": {"vacuum_step_hafnia_less_silica_eV": -1.906, "slab_gap_eV": 3.113, "highest_filled_state_shares": {"O": 0.93, "Si": 0.05, "Hf": 0.0, "Na": 0.02, "Tb": 0.0}, "lowest_empty_state_shares": {"O": 0.4, "Si": 0.0, "Hf": 0.6, "Na": 0.0, "Tb": 0.0}, "threshold_shift_V": 0.115, "largest_force_left_eV_per_angstrom": 0.068, "dopants": {"Na": {"effective_coordination_number": 3.93, "oxygen_bond_angstrom": 2.361, "share_of_its_oxygens_on_Si": 0.75, "share_of_its_oxygens_on_Hf": 0.45}, "Tb": {"effective_coordination_number": 4.97, "oxygen_bond_angstrom": 2.266, "share_of_its_oxygens_on_Si": 0.64, "share_of_its_oxygens_on_Hf": 0.55}}, "Si_O_Si_bridges": 41, "oxygens_on_one_Si": 14, "O_O_bonds": 0}, "structure_from_the_learned_potentials": {"cell_angstrom": [10.5, 10.5, 29.0], "elements": "O O Si O Si O Si O O O O Si O Si O O Si O O O O O O Si O O O O Si O O O Si Si Si O O Si O O Si O Si O O Si Si O O Si O Si Si O Si Si O O O O O O O O O O O Si O O Si Si Hf O O Hf O Hf Hf O O O O O O Hf O Hf O O O O O Hf Hf O Hf Hf O O Hf Hf O O Hf Hf Hf O O Hf O Hf O O O O O O Hf Hf O O O Hf O Hf O O O O O O O O O O O O Hf O O O Hf Hf O Na O Na O O Na Na Tb Tb O O Na Na", "tags": "11100011000100101010111111001111011110100100110001010000101110011011010122222211221222221121222212211121121121211122221212121121112111112112112111111111111111", "positions_angstrom": [[6.499, 2.418, 10.385], [2.224, 7.012, 12.357], [2.389, 6.936, 10.744], [10.055, 2.446, 9.281], [4.059, 4.326, 6.331], [10.076, 6.903, 8.123], [3.524, 7.583, 13.222], [7.707, 2.681, 12.546], [9.13, 8.247, 6.244], [6.52, 6.773, 8.086], [8.006, 0.011, 6.176], [4.314, 9.151, 10.811], [5.602, 4.932, 6.265], [1.937, 6.441, 6.023], [0.941, 7.214, 10.074], [5.473, 0.71, 6.914], [5.756, 5.992, 14.112], [7.048, 4.171, 8.318], [6.794, 0.371, 12.453], [9.766, 10.467, 8.029], [8.557, 0.695, 10.573], [5.637, 8.449, 10.252], [4.038, 0.221, 10.458], [3.133, 1.434, 9.806], [5.325, 4.806, 9.971], [6.208, 7.382, 14.778], [3.003, 5.303, 5.485], [2.064, 6.485, 7.648], [7.366, 1.497, 11.45], [5.27, 5.062, 15.413], [2.955, 5.55, 10.213], [4.493, 6.274, 13.138], [3.913, 1.186, 6.758], [9.815, 9.573, 15.339], [6.706, 3.967, 9.904], [6.797, 5.121, 13.261], [3.141, 7.894, 14.736], [9.46, 9.825, 6.539], [7.838, 4.616, 10.932], [7.665, 1.368, 8.371], [1.809, 9.397, 6.281], [8.07, 7.661, 10.012], [6.841, 5.403, 7.263], [6.835, 9.361, 8.29], [4.155, 8.867, 12.427], [0.458, 2.548, 10.74], [6.793, 7.977, 9.145], [0.389, 10.054, 5.755], [3.007, 0.001, 6.048], [7.996, 4.28, 12.567], [3.948, 2.685, 6.039], [3.833, 4.44, 9.445], [1.074, 7.456, 8.484], [0.328, 6.162, 5.718], [9.141, 1.09, 9.045], [9.542, 6.713, 6.596], [0.811, 2.551, 14.49], [3.537, 4.511, 7.812], [3.639, 2.954, 10.048], [9.336, 4.601, 13.404], [0.716, 4.072, 10.96], [3.166, 1.264, 8.203], [1.465, 8.93, 7.844], [10.325, 1.857, 12.135], [3.15, 8.227, 10.154], [2.218, 7.992, 5.519], [10.221, 10.465, 13.996], [6.351, 3.922, 16.0], [8.254, 5.712, 6.483], [1.649, 1.428, 10.429], [6.946, 0.243, 7.42], [10.249, 1.575, 13.732], [9.856, 8.853, 23.077], [2.852, 2.356, 21.509], [8.101, 4.76, 23.504], [8.105, 0.946, 21.989], [9.85, 2.358, 21.506], [4.603, 0.946, 21.992], [4.509, 5.249, 18.228], [8.013, 1.114, 19.875], [2.853, 7.604, 21.492], [1.104, 9.998, 23.509], [8.097, 6.45, 19.879], [8.107, 10.002, 23.51], [9.854, 5.076, 21.69], [6.355, 8.855, 23.081], [6.353, 10.331, 21.7], [1.106, 6.192, 21.972], [5.945, 2.564, 15.273], [8.16, 3.631, 19.42], [4.601, 10.001, 23.515], [8.389, 8.682, 18.741], [9.859, 7.604, 21.49], [2.855, 3.609, 23.09], [6.354, 3.612, 23.085], [8.102, 2.316, 23.461], [2.844, 2.655, 19.396], [9.852, 3.61, 23.088], [9.856, 10.33, 21.694], [6.001, 9.449, 18.64], [4.681, 0.328, 17.875], [9.769, 3.806, 15.368], [4.606, 2.314, 23.466], [5.937, 3.92, 17.597], [6.539, 7.647, 19.341], [1.104, 0.945, 21.988], [9.832, 2.573, 19.318], [2.929, 6.592, 17.702], [1.104, 7.556, 23.448], [9.855, 7.416, 19.336], [1.104, 4.754, 23.506], [1.031, 4.988, 17.774], [10.147, 6.463, 17.672], [3.267, 9.296, 18.144], [6.354, 5.077, 21.684], [8.107, 7.562, 23.443], [6.349, 2.357, 21.505], [2.856, 5.074, 21.692], [2.676, 7.727, 19.356], [8.105, 6.195, 21.97], [0.584, 9.744, 16.385], [4.606, 4.758, 23.506], [5.911, 6.759, 17.67], [2.854, 8.853, 23.08], [1.266, 1.185, 19.831], [7.993, 0.035, 18.105], [1.1, 2.311, 23.462], [4.568, 6.696, 19.819], [1.184, 6.359, 19.803], [5.201, 10.207, 16.018], [6.356, 7.607, 21.491], [0.911, 8.857, 19.227], [4.612, 3.89, 19.726], [6.49, 1.399, 17.804], [9.864, 0.867, 18.125], [2.938, 4.019, 17.747], [4.608, 7.561, 23.443], [7.877, 4.433, 15.872], [6.434, 2.735, 19.397], [2.854, 10.329, 21.696], [1.056, 3.713, 19.493], [4.57, 1.285, 19.758], [4.605, 6.193, 21.971], [1.267, 10.493, 18.09], [10.161, 3.484, 17.411], [8.263, 9.044, 11.69], [8.393, 10.191, 16.06], [9.515, 5.887, 10.127], [2.832, 1.359, 17.689], [9.592, 8.077, 14.936], [1.113, 4.834, 12.962], [2.697, 2.91, 15.692], [4.714, 8.1, 16.201], [6.902, 0.813, 14.65], [0.911, 4.986, 15.731], [8.921, 2.026, 14.64], [8.18, 6.813, 16.052], [1.079, 7.326, 15.598]]}, "structure_after_r2SCAN": {"cell_angstrom": [10.5, 10.5, 29.0], "elements": "O O Si O Si O Si O O O O Si O Si O O Si O O O O O O Si O O O O Si O O O Si Si Si O O Si O O Si O Si O O Si Si O O Si O Si Si O Si Si O O O O O O O O O O O Si O O Si Si Hf O O Hf O Hf Hf O O O O O O Hf O Hf O O O O O Hf Hf O Hf Hf O O Hf Hf O O Hf Hf Hf O O Hf O Hf O O O O O O Hf Hf O O O Hf O Hf O O O O O O O O O O O O Hf O O O Hf Hf O Na O Na O O Na Na Tb Tb O O Na Na", "tags": "11100011000100101010111111001111011110100100110001010000101110011011010122222211221222221121222212211121121121211122221212121121112111112112112111111111111111", "positions_angstrom": [[6.521, 2.44, 10.402], [2.344, 7.096, 12.336], [2.453, 7.052, 10.713], [10.055, 2.446, 9.281], [4.059, 4.326, 6.331], [10.076, 6.903, 8.123], [3.677, 7.67, 13.135], [7.794, 2.7, 12.551], [9.13, 8.247, 6.244], [6.52, 6.773, 8.086], [8.006, 0.011, 6.176], [4.357, 9.252, 10.762], [5.602, 4.932, 6.265], [1.937, 6.441, 6.023], [0.98, 7.239, 10.078], [5.473, 0.71, 6.914], [5.99, 6.187, 13.915], [7.048, 4.171, 8.318], [6.84, 0.412, 12.424], [9.766, 10.467, 8.029], [8.591, 0.701, 10.572], [5.622, 8.452, 10.217], [4.147, 0.331, 10.444], [3.189, 1.494, 9.789], [5.371, 4.832, 9.992], [6.488, 7.608, 14.456], [3.003, 5.303, 5.485], [2.064, 6.485, 7.648], [7.42, 1.524, 11.422], [5.578, 5.361, 15.322], [3.076, 5.688, 10.189], [4.666, 6.377, 13.004], [3.913, 1.186, 6.758], [10.128, 9.733, 15.121], [6.734, 3.976, 9.891], [6.982, 5.208, 13.133], [3.386, 8.003, 14.656], [9.46, 9.825, 6.539], [7.949, 4.57, 10.84], [7.665, 1.368, 8.371], [1.809, 9.397, 6.281], [8.054, 7.644, 10.028], [6.841, 5.403, 7.263], [6.835, 9.361, 8.29], [4.245, 8.985, 12.372], [0.549, 2.626, 10.619], [6.793, 7.977, 9.145], [0.389, 10.054, 5.755], [3.007, 0.001, 6.048], [8.151, 4.305, 12.464], [3.948, 2.685, 6.039], [3.871, 4.502, 9.439], [1.074, 7.456, 8.484], [0.328, 6.162, 5.718], [9.141, 1.09, 9.045], [9.542, 6.713, 6.596], [1.131, 2.746, 14.244], [3.537, 4.511, 7.812], [3.675, 3.016, 10.041], [9.545, 4.678, 13.174], [0.887, 4.146, 10.737], [3.166, 1.264, 8.203], [1.465, 8.93, 7.844], [10.377, 2.044, 12.02], [3.124, 8.395, 10.139], [2.218, 7.992, 5.519], [10.531, 10.651, 13.812], [6.692, 4.184, 15.778], [8.254, 5.712, 6.483], [1.706, 1.457, 10.401], [6.946, 0.243, 7.42], [10.514, 1.754, 13.594], [10.312, 9.147, 22.783], [3.308, 2.65, 21.214], [8.557, 5.054, 23.21], [8.56, 1.24, 21.695], [10.306, 2.652, 21.212], [5.059, 1.24, 21.698], [4.943, 5.513, 17.951], [8.464, 1.392, 19.592], [3.308, 7.898, 21.198], [1.56, 10.292, 23.215], [8.557, 6.72, 19.59], [8.563, 10.296, 23.216], [10.31, 5.37, 21.395], [6.81, 9.149, 22.787], [6.808, 10.625, 21.406], [1.561, 6.486, 21.678], [6.179, 2.865, 15.059], [8.593, 3.891, 19.158], [5.056, 10.295, 23.221], [8.837, 8.947, 18.483], [10.315, 7.898, 21.195], [3.31, 3.903, 22.796], [6.809, 3.906, 22.791], [8.558, 2.61, 23.167], [3.276, 2.921, 19.094], [10.308, 3.904, 22.794], [10.311, 10.624, 21.399], [6.449, 9.723, 18.38], [5.101, 0.585, 17.61], [10.114, 4.03, 15.148], [5.061, 2.608, 23.171], [6.383, 4.173, 17.386], [6.998, 7.921, 19.056], [1.56, 1.239, 21.694], [10.262, 2.832, 19.032], [3.376, 6.851, 17.432], [1.56, 7.85, 23.154], [10.308, 7.673, 19.033], [1.56, 5.048, 23.211], [1.474, 5.226, 17.461], [10.615, 6.728, 17.369], [3.709, 9.548, 17.878], [6.81, 5.371, 21.39], [8.562, 7.856, 23.149], [6.805, 2.651, 21.211], [3.312, 5.368, 21.397], [3.112, 7.987, 19.073], [8.56, 6.489, 21.676], [0.908, 9.886, 16.161], [5.061, 5.052, 23.212], [6.373, 7.028, 17.4], [3.309, 9.147, 22.786], [1.703, 1.441, 19.54], [8.417, 0.288, 17.846], [1.555, 2.605, 23.168], [5.018, 6.972, 19.534], [1.628, 6.628, 19.523], [5.555, 10.446, 15.764], [6.812, 7.901, 21.197], [1.352, 9.12, 18.946], [5.025, 4.167, 19.459], [6.927, 1.65, 17.497], [10.296, 1.133, 17.831], [3.379, 4.268, 17.448], [5.063, 7.855, 23.149], [8.218, 4.676, 15.625], [6.872, 2.995, 19.111], [3.31, 10.623, 21.402], [1.497, 3.974, 19.193], [5.019, 1.562, 19.473], [5.06, 6.487, 21.676], [1.674, 10.734, 17.793], [10.544, 3.759, 17.16], [8.123, 8.998, 11.761], [8.733, 10.364, 15.845], [9.59, 5.91, 10.124], [3.247, 1.601, 17.398], [9.855, 8.256, 14.676], [1.405, 4.832, 12.742], [3.123, 3.127, 15.355], [5.044, 8.326, 15.987], [7.183, 1.075, 14.51], [1.303, 5.172, 15.431], [9.256, 2.222, 14.58], [8.437, 7.044, 15.823], [1.318, 7.486, 15.305]]}, "notes_on_the_results": {"known_limit": "Where our DFT code holds a lanthanide's 4f shell in the core, it uses pslibrary's PAW files with an added f projector. That projector was set by agreement with VASP, so a repeat in VASP isn't wholly independent. "}, "run_times": ["melt and quench of 2 cells with the learned potential PET-MAD, 64 runs (158 atoms): 2,491 to 6,196 s each on 4 vCPUs (AMD EPYC, Intel Xeon).", "r²SCAN relaxation in our DFT code, 127 runs (158 atoms): 100 to 1,220 s each on 16 vCPUs (AMD EPYC, Intel Xeon).", "HSE06 single point in our DFT code, 4 runs (158 atoms): 748 to 918 s each on 16 vCPUs (Intel Xeon)."]}